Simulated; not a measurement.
{"material": "amorphous SiO₂/largely crystalline HfO₂ with an oxide layer of 75% Lu and 25% P", "family": "dipole layers between amorphous silica and largely crystalline hafnia", "design": {"dopant": "Lu", "codopant": "P", "share": 25}, "added_cations_1e14_per_cm2": {"Lu": 5.44, "P": 1.81}, "method": "Learned potentials made this structure. NEP89 quenched the two films, and PET-MAD relaxed them, and then, with every mass set to 25 u, melted the middle of the stack at 5000 K, held it at 3200 K for 4.5 ps, cooled it to 1400 K in 9 ps and then to 100 K, and relaxed it. r²SCAN at 500 eV (PAW, Γ point, dipole correction) then relaxed it for up to 12 steps, towards 0.12 eV/Å. Atoms tagged 0 stayed where the potentials put them, and those tagged 2 moved as one body. The undoped stacks' and crystalline oxides' values were calculated beforehand in the DFT code, with the same PAW files. A threshold shift is the vacuum step of a blank, which is the same stack with a layer of HfO₂, less this stack's. In trials with P alone, no chain of bonds joined the silica to the hafnia in 3 of 16 cells. The shift of such a cell is that of two separate faces with the oxide between them, and not of a bonded gate stack.", "check_against_measurements": "This method missed its check: for six elements, differences between mean shifts were 0.32 V off, where 0.25 was allowed and predicting no change gives 0.44. That supports a large change's direction, and not its size. The other quantities are unchecked. No measured shift was compared for Lu. No measured shift was compared for P.", "limits": "There is no silicon channel, gate metal or fixed charge, and the layer was put at the interface by hand. The potentials have no explicit long-range electrostatics. PET-MAD's energies favour large dipoles more than r²SCAN's do, so it probably exaggerates differences between layers. The slab's free faces can set its gap. The melt's height is fixed by an assumed volume for each oxide, which the added thickness mostly repeats.", "note": "This is one small glass. Its step scatters from glass to glass by 0.6 to 1.2 V, depending on the layer, so only the mean of many is a prediction. A state's shares are as the DFT code divides it among the atoms, and another division would give other shares.", "zero_of_the_shifts": "The blank only adds HfO₂ to HfO₂, which should shift nothing, yet its vacuum step lies 0.26 ± 0.05 V from that of the stack with no layer, for an unknown cause. So the zero of these shifts is unsure by about that much, and those from the blank were mostly more negative than the measured ones.", "threshold_shift_of_all_cells_V": {"mean": -0.301, "standard_error": 0.088, "cells": 125, "mean_from_the_stack_with_no_layer": -0.046}, "r2SCAN": {"vacuum_step_hafnia_less_silica_eV": -1.382, "slab_gap_eV": 3.721, "highest_filled_state_shares": {"O": 0.94, "Si": 0.0, "Hf": 0.04, "P": 0.0, "Lu": 0.01}, "lowest_empty_state_shares": {"O": 0.4, "Si": 0.0, "Hf": 0.59, "P": 0.0, "Lu": 0.0}, "threshold_shift_V": 0.115, "largest_force_left_eV_per_angstrom": 0.101, "dopants": {"Lu": {"effective_coordination_number": 5.09, "oxygen_bond_angstrom": 2.205, "share_of_its_oxygens_on_Si": 0.39, "share_of_its_oxygens_on_Hf": 0.48}, "P": {"effective_coordination_number": 3.92, "oxygen_bond_angstrom": 1.541, "share_of_its_oxygens_on_Si": 0.0, "share_of_its_oxygens_on_Hf": 0.62}}, "Si_O_Si_bridges": 43, "oxygens_on_one_Si": 10, "O_O_bonds": 0}, "structure_from_the_learned_potentials": {"cell_angstrom": [10.5, 10.5, 29.0], "elements": "O O Si O O O O O O Si Si O Si Si Si O O O Si O O O Si O O O Si Si O O Si O O O Si O Si O O Si O O O O O Si O Si O Si Si O O Si Si Si O O O O O Si O O O O Si Si O O O O Hf O O Hf Hf O O Hf O O O Hf O O O O O O O O O Hf O O O Hf Hf O O Hf O Hf O O Hf O Hf O Hf O O O Hf O Hf Hf O O O O O Hf Hf O Hf Hf Hf Hf O O O O O O Hf O O O O Hf O O O O O P P Lu O O Lu Lu O O O Lu O Lu Lu O O O O O", "tags": "0111101110000010111110111110000101101110001000100110001101101110110101012112212111112221121122221122211112222121211112222211211211111122112222221111111111111111111111", "positions_angstrom": [[4.499, 5.243, 7.886], [2.237, 2.688, 9.23], [6.63, 4.698, 11.94], [6.613, 9.286, 14.092], [2.538, 8.702, 11.65], [5.368, 9.921, 7.716], [7.445, 4.786, 13.377], [9.501, 1.594, 12.308], [10.018, 7.123, 12.292], [0.792, 3.009, 8.536], [7.914, 2.068, 6.262], [8.447, 5.785, 8.395], [2.76, 0.124, 5.522], [0.438, 2.083, 5.752], [7.66, 6.28, 9.702], [2.792, 8.955, 5.108], [2.502, 5.609, 12.455], [8.348, 7.641, 10.163], [9.464, 8.157, 11.204], [6.104, 6.408, 9.39], [8.746, 9.492, 11.862], [0.823, 3.657, 5.367], [3.898, 8.557, 10.798], [6.168, 1.173, 9.714], [9.196, 10.166, 14.326], [9.997, 4.053, 12.314], [2.474, 1.822, 10.559], [3.788, 9.513, 7.909], [1.086, 4.467, 7.818], [6.609, 2.054, 5.257], [2.963, 7.455, 5.939], [3.851, 7.115, 10.072], [4.731, 3.863, 5.632], [6.384, 3.145, 11.515], [4.584, 5.834, 9.404], [4.02, 1.155, 5.103], [3.843, 4.85, 12.026], [0.22, 8.785, 10.355], [5.056, 8.966, 11.867], [8.201, 5.135, 6.938], [9.337, 1.757, 5.509], [6.716, 5.608, 6.369], [1.53, 2.498, 11.732], [8.079, 3.522, 6.966], [2.84, 0.066, 7.141], [6.01, 0.874, 8.132], [7.739, 5.211, 10.903], [5.057, 2.26, 5.789], [9.622, 5.495, 6.168], [10.45, 2.776, 11.458], [5.626, 1.73, 11.146], [3.342, 8.028, 7.416], [1.396, 0.926, 5.061], [5.08, 5.308, 6.357], [1.312, 9.623, 11.202], [7.586, 5.63, 14.806], [7.493, 1.018, 7.453], [1.728, 0.406, 10.324], [5.336, 5.612, 12.226], [1.676, 6.366, 5.956], [4.044, 4.634, 10.368], [5.452, 9.953, 13.159], [10.228, 2.893, 9.814], [4.261, 6.503, 5.558], [3.753, 9.568, 9.527], [8.974, 6.537, 14.848], [0.707, 5.04, 6.305], [9.615, 10.464, 12.81], [0.707, 1.94, 7.334], [4.01, 1.675, 10.975], [5.08, 1.998, 7.402], [6.068, 0.803, 12.404], [9.031, 4.748, 22.4], [5.659, 9.93, 20.236], [5.219, 1.861, 16.006], [3.779, 2.161, 23.505], [7.279, 2.162, 23.507], [4.631, 8.85, 17.22], [5.528, 6.11, 23.88], [4.17, 9.027, 19.143], [8.976, 10.105, 20.274], [7.806, 6.192, 17.505], [9.13, 5.042, 20.307], [8.144, 8.657, 15.212], [0.275, 8.884, 22.124], [9.032, 3.305, 23.929], [3.779, 8.883, 22.12], [10.496, 3.757, 14.892], [4.229, 10.477, 14.1], [3.783, 6.162, 21.921], [7.283, 0.864, 18.48], [7.337, 3.653, 18.736], [7.273, 8.882, 22.122], [9.024, 9.996, 22.407], [7.277, 6.163, 21.921], [9.024, 0.862, 23.879], [5.485, 5.049, 20.381], [10.289, 7.149, 20.013], [5.527, 10.0, 22.41], [7.283, 3.633, 22.113], [2.028, 3.303, 23.923], [0.217, 0.618, 19.781], [2.656, 5.173, 17.731], [0.284, 2.205, 16.201], [1.587, 2.249, 19.534], [0.279, 6.164, 21.92], [5.532, 4.75, 22.398], [5.528, 0.865, 23.886], [0.276, 7.407, 23.51], [5.26, 2.319, 20.04], [3.777, 7.408, 23.51], [7.332, 8.898, 17.014], [9.023, 8.551, 23.934], [5.269, 5.551, 18.042], [7.238, 2.118, 20.006], [2.025, 4.729, 20.305], [7.16, 5.709, 19.335], [0.277, 2.16, 23.503], [2.027, 6.108, 23.876], [3.781, 3.632, 22.111], [2.027, 0.861, 23.876], [0.275, 0.913, 21.92], [3.066, 7.457, 19.512], [7.368, 9.295, 19.085], [7.274, 7.407, 23.511], [10.488, 3.579, 17.588], [0.263, 3.912, 19.538], [2.027, 9.995, 22.405], [5.7, 7.124, 16.951], [3.719, 5.63, 19.483], [1.363, 6.018, 15.681], [3.753, 0.437, 18.401], [0.211, 5.956, 18.598], [0.382, 8.835, 18.849], [3.785, 0.913, 21.922], [2.027, 8.551, 23.932], [3.45, 1.54, 19.96], [9.978, 8.61, 16.497], [7.274, 0.913, 21.923], [0.279, 3.633, 22.109], [5.524, 8.554, 23.939], [2.031, 4.747, 22.398], [9.028, 6.11, 23.878], [5.53, 3.307, 23.924], [8.844, 1.859, 15.757], [7.798, 4.278, 15.688], [2.125, 10.307, 20.334], [2.773, 5.549, 16.23], [0.499, 9.338, 17.352], [8.765, 3.054, 13.962], [6.536, 6.797, 15.099], [9.496, 2.276, 19.918], [3.681, 0.002, 16.214], [9.858, 5.535, 16.684], [2.083, 1.52, 15.645], [4.037, 3.485, 12.841], [5.967, 7.734, 19.064], [7.039, 2.434, 16.882], [0.684, 10.159, 12.602], [3.753, 2.512, 14.61], [0.64, 5.681, 13.331], [8.44, 7.576, 19.725], [3.134, 4.289, 15.459], [3.838, 6.634, 16.039], [1.903, 9.28, 16.832], [0.12, 0.385, 17.617]]}, "structure_after_r2SCAN": {"cell_angstrom": [10.5, 10.5, 29.0], "elements": "O O Si O O O O O O Si Si O Si Si Si O O O Si O O O Si O O O Si Si O O Si O O O Si O Si O O Si O O O O O Si O Si O Si Si O O Si Si Si O O O O O Si O O O O Si Si O O O O Hf O O Hf Hf O O Hf O O O Hf O O O O O O O O O Hf O O O Hf Hf O O Hf O Hf O O Hf O Hf O Hf O O O Hf O Hf Hf O O O O O Hf Hf O Hf Hf Hf Hf O O O O O O Hf O O O O Hf O O O O O P P Lu O O Lu Lu O O O Lu O Lu Lu O O O O O", "tags": "0111101110000010111110111110000101101110001000100110001101101110110101012112212111112221121122221122211112222121211112222211211211111122112222221111111111111111111111", "positions_angstrom": [[4.499, 5.243, 7.886], [2.219, 2.69, 9.252], [6.479, 4.732, 11.838], [6.411, 9.34, 14.068], [2.454, 8.693, 11.626], [5.368, 9.921, 7.716], [7.295, 4.872, 13.252], [9.41, 1.567, 12.256], [9.921, 7.1, 12.25], [0.792, 3.009, 8.536], [7.914, 2.068, 6.262], [8.447, 5.785, 8.395], [2.76, 0.124, 5.522], [0.438, 2.083, 5.752], [7.584, 6.307, 9.64], [2.792, 8.955, 5.108], [2.365, 5.595, 12.32], [8.273, 7.647, 10.136], [9.388, 8.147, 11.171], [6.036, 6.526, 9.326], [8.658, 9.47, 11.833], [0.823, 3.657, 5.367], [3.814, 8.552, 10.776], [6.138, 1.188, 9.711], [9.078, 10.159, 14.288], [9.87, 4.026, 12.198], [2.409, 1.793, 10.564], [3.788, 9.513, 7.909], [1.086, 4.467, 7.818], [6.609, 2.054, 5.257], [2.963, 7.455, 5.939], [3.753, 7.113, 10.053], [4.731, 3.863, 5.632], [6.31, 3.139, 11.524], [4.541, 5.876, 9.37], [4.02, 1.155, 5.103], [3.738, 4.889, 11.926], [0.142, 8.777, 10.33], [4.969, 8.957, 11.838], [8.201, 5.135, 6.938], [9.337, 1.757, 5.509], [6.716, 5.608, 6.369], [1.452, 2.458, 11.746], [8.079, 3.522, 6.966], [2.84, 0.066, 7.141], [6.01, 0.874, 8.132], [7.59, 5.173, 10.778], [5.057, 2.26, 5.789], [9.622, 5.495, 6.168], [10.374, 2.734, 11.411], [5.558, 1.728, 11.128], [3.342, 8.028, 7.416], [1.396, 0.926, 5.061], [5.08, 5.308, 6.357], [1.227, 9.608, 11.186], [7.288, 5.687, 14.697], [7.493, 1.018, 7.453], [1.653, 0.39, 10.308], [5.21, 5.683, 12.13], [1.676, 6.366, 5.956], [4.011, 4.638, 10.291], [5.287, 9.988, 13.1], [10.198, 2.848, 9.772], [4.261, 6.503, 5.558], [3.709, 9.576, 9.517], [8.653, 6.618, 14.761], [0.707, 5.04, 6.305], [9.517, 10.444, 12.782], [0.707, 1.94, 7.334], [3.944, 1.637, 10.971], [5.08, 1.998, 7.402], [5.993, 0.803, 12.379], [8.665, 4.852, 22.221], [5.274, 10.016, 20.058], [4.836, 1.942, 15.867], [3.413, 2.266, 23.327], [6.913, 2.266, 23.329], [4.304, 8.897, 17.015], [5.162, 6.215, 23.702], [3.823, 9.085, 18.936], [8.607, 10.213, 20.096], [7.462, 6.243, 17.327], [8.779, 5.13, 20.128], [7.942, 8.682, 15.136], [-0.091, 8.989, 21.945], [8.666, 3.41, 23.751], [3.413, 8.988, 21.942], [10.196, 3.797, 14.777], [4.004, 10.535, 13.94], [3.417, 6.266, 21.743], [6.928, 0.928, 18.29], [6.98, 3.707, 18.569], [6.907, 8.987, 21.944], [8.658, 10.101, 22.228], [6.911, 6.268, 21.743], [8.658, 0.966, 23.701], [5.126, 5.143, 20.206], [9.929, 7.171, 19.823], [5.161, 10.105, 22.231], [6.917, 3.738, 21.935], [1.662, 3.408, 23.744], [-0.137, 0.698, 19.621], [2.343, 5.146, 17.527], [-0.071, 2.199, 16.035], [1.238, 2.321, 19.37], [-0.087, 6.269, 21.742], [5.166, 4.854, 22.22], [5.162, 0.97, 23.708], [-0.09, 7.512, 23.331], [4.904, 2.4, 19.856], [3.411, 7.512, 23.331], [7.052, 8.94, 16.892], [8.657, 8.656, 23.756], [4.941, 5.611, 17.861], [6.889, 2.163, 19.821], [1.66, 4.823, 20.131], [6.807, 5.759, 19.138], [-0.089, 2.265, 23.325], [1.661, 6.213, 23.698], [3.415, 3.737, 21.933], [1.661, 0.966, 23.698], [-0.091, 1.018, 21.742], [2.743, 7.498, 19.291], [7.021, 9.35, 18.914], [6.908, 7.512, 23.332], [10.133, 3.562, 17.431], [-0.086, 3.964, 19.363], [1.661, 10.1, 22.226], [5.361, 7.17, 16.759], [3.37, 5.673, 19.286], [1.039, 6.087, 15.537], [3.41, 0.503, 18.201], [-0.13, 5.985, 18.406], [0.057, 8.886, 18.75], [3.419, 1.018, 21.744], [1.661, 8.655, 23.754], [3.112, 1.604, 19.761], [9.707, 8.592, 16.413], [6.908, 1.018, 21.745], [-0.087, 3.738, 21.931], [5.158, 8.659, 23.76], [1.665, 4.852, 22.22], [8.662, 6.215, 23.7], [5.164, 3.412, 23.746], [8.487, 1.882, 15.543], [7.501, 4.32, 15.556], [1.777, 10.387, 20.155], [2.441, 5.565, 16.042], [0.201, 9.36, 17.255], [8.49, 3.087, 13.761], [6.172, 6.797, 14.923], [9.137, 2.35, 19.753], [3.342, 0.039, 16.041], [9.541, 5.51, 16.506], [1.72, 1.525, 15.465], [3.977, 3.539, 12.741], [5.617, 7.814, 18.875], [6.692, 2.49, 16.692], [0.588, 10.136, 12.585], [3.408, 2.516, 14.412], [0.517, 5.619, 13.254], [8.095, 7.648, 19.546], [2.719, 4.329, 15.195], [3.512, 6.635, 15.849], [1.611, 9.305, 16.761], [-0.212, 0.407, 17.458]]}, "run_times": ["melt and quench of 2 cells with the learned potential PET-MAD, 64 runs (166 atoms): 4,031 to 7,036 s each on 4 vCPUs (AMD EPYC).", "r²SCAN relaxation, 126 runs (166 atoms): 109 to 1,159 s each on 16 vCPUs (AMD EPYC, Intel Xeon).", "HSE06 single point, 4 runs (166 atoms): 487 to 1,197 s each on 16 vCPUs (AMD EPYC, Intel Xeon)."]}